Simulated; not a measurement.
{"formula": "EuZn2Ge2", "space_group": "P4/nmm", "property": "Raman spectrum", "method": {"name": "harmonic modes at Γ, from force constants by displacements in r²SCAN", "program": "The DFT code, with our own scripts for the modes and their symmetries", "known_error": "In our tests on 8 metals, half of 23 measured Raman lines were met within 2.1%, but three were 13 to 15% off."}, "notes": ["Only a few kinds of bond are examined in naming a mode's motion, so it may also stretch others.", "The lines' areas aren't calculated.", "Scattering by magnons is left out.", "The k-points can move a metal's low modes far: in our tests a denser mesh raised one by half in one metal, and made a large imaginary one real in another.", "The remaining notes are on the crystal's structure and ground state.", "r²SCAN puts Eu's filled 4f levels too high, which narrows the gap of a compound of divalent Eu or closes it, and its volume can be 5% too small.", "r²SCAN can choose the wrong magnetic order in a metal."], "caution": "Some of these results are doubtful; see the notes after them.", "structure": {"origin_choice": 2, "cell": {"a": 4.313, "c": 10.484}, "sites": [["Eu", "2c", 0.25, 0.25, 0.2502], ["Zn", "2a", 0.75, 0.25, 0], ["Zn", "2c", 0.25, 0.25, 0.6328], ["Ge", "2b", 0.75, 0.25, 0.5], ["Ge", "2c", 0.25, 0.25, 0.8649]], "relaxed_in": "r²SCAN", "starting_structure": "a calculated one from the Materials Project"}, "values": {"lines_allowed_by_symmetry": 10, "strongest_line_cm-1": null, "strongest_line_percent_of_area": null, "strongest_line_efficiency_1e-9_per_cm_per_sr": null, "total_efficiency_1e-9_per_cm_per_sr": null, "lines": [{"frequency_cm-1": 32, "symmetry": "Eg", "kinetic_energy_and_motion": "Ge 59%, Zn 35%"}, {"frequency_cm-1": 56, "symmetry": "Eg", "kinetic_energy_and_motion": "Zn 43%, Eu 35%, Ge 22%"}, {"frequency_cm-1": 77, "symmetry": "A1g", "kinetic_energy_and_motion": "Eu 99%"}, {"frequency_cm-1": 87, "symmetry": "Eg", "kinetic_energy_and_motion": "Eu 56%, Ge 24%, Zn 20%"}, {"frequency_cm-1": 130, "symmetry": "B1g", "kinetic_energy_and_motion": "Zn 100%"}, {"frequency_cm-1": 151, "symmetry": "A1g", "kinetic_energy_and_motion": "Zn 57%, Ge 42%"}, {"frequency_cm-1": 160, "symmetry": "B1g", "kinetic_energy_and_motion": "Ge 100%"}, {"frequency_cm-1": 181, "symmetry": "Eg", "kinetic_energy_and_motion": "Zn 59%, Ge 40%; stretches Zn–Ge"}, {"frequency_cm-1": 190, "symmetry": "Eg", "kinetic_energy_and_motion": "Ge 55%, Zn 43%; stretches Zn–Ge"}, {"frequency_cm-1": 244, "symmetry": "A1g", "kinetic_energy_and_motion": "Ge 58%, Zn 42%; stretches Zn–Ge"}], "optical_modes_by_where_symmetry_allows_them": {"Raman": "3A1g + 2B1g + 5Eg", "infrared": "4A2u + 4Eu"}}, "ground_state": {"method": "r²SCAN", "program": "dft", "energy_above_hull_meV_per_atom": 0, "magnetic_order": "antiferromagnetic", "kind_of_order_is_decided_in_this_method": false}, "notes_on_the_results": {"notes": ["In r²SCAN the crystal has no gap, so any laser would be in resonance.", "A separate calculation of its harmonic spectrum, by frozen waves, found no imaginary mode at its own wavevectors.", "The remaining notes are on the crystal's structure and ground state.", "The magnetic order is undecided, since the lowest states are too close to rank with confidence."]}, "run_times": {"this_property": ["r²SCAN finite-difference Γ-point phonons with their ground state (20 atoms, 256 k-points, spin-polarised): 47 min on 16 vCPUs (Intel Xeon)."]}}